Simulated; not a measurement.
{"formula": "FePd9Ga2", "space_group": "P4/mmm", "property": "electric field gradients and quadrupole couplings", "method": {"name": "r²SCAN", "program": "our DFT code", "known_error": "In our tests on 74 crystals, none a known magnet or with a U, 83 quadrupole couplings lay typically 10% from the measured ones, but small ones can be far off, and in four salts with nearly degenerate d orbitals Fe's Mössbauer splittings were mostly 1.6 to 3 times too large."}, "notes": ["The gradients are for atoms at rest. Vzz is the tensor's principal value of largest size. A coupling is the size of eQVzz/h, for the isotope's tabulated quadrupole moment Q (Stone, IAEA, INDC(NDS)-0833, 2021). A site's number counts its element's sites in the structure's order.", "The gradients are those of the magnetic state, whose order, uneven filling of the orbitals or slight distortion can give a site a gradient or an asymmetry that the structure's symmetry forbids. Where it makes a site's atoms differ, the largest is given. An NQR line leaves out the hyperfine field of that order, which would split it.", "The remaining notes are on the crystal's structure and ground state.", "r²SCAN puts the magnetic metals Cr, Fe and Co too low in energy beside many of their compounds, so one that has been made can seem unstable, most of all where that element is among its competing phases.", "r²SCAN can give a metal moments that are too large, or that the real one lacks, and can choose the wrong order."], "caution": "Some of these results are doubtful; see the notes after them.", "structure": {"cell": {"a": 3.892, "c": 11.543}, "sites": [["Fe", "1a", 0, 0, 0], ["Pd", "1c", 0.5, 0.5, 0], ["Pd", "2e", 0, 0.5, 0.5], ["Pd", "2h", 0.5, 0.5, 0.332], ["Pd", "4i", 0, 0.5, 0.1641], ["Ga", "2g", 0, 0, 0.3345]], "relaxed_in": "r²SCAN", "starting_structure": "a calculated one, made by putting other elements into a structure from the Materials Project or the Crystallography Open Database and relaxing it with the learned potential PET-OMat"}, "values": {"sites": {"Fe": {"Vzz_1e21_V_per_m2": 0.08, "asymmetry": 0.0}, "Pd1": {"Vzz_1e21_V_per_m2": -2.43, "asymmetry": 0.0, "isotope": "105Pd", "quadrupole_coupling_size_MHz": 38.8, "highest_NQR_line_MHz": 11.6}, "Pd2": {"Vzz_1e21_V_per_m2": -5.76, "asymmetry": 0.04, "isotope": "105Pd", "quadrupole_coupling_size_MHz": 92.0, "highest_NQR_line_MHz": 27.6}, "Pd3": {"Vzz_1e21_V_per_m2": -4.49, "asymmetry": 0.0, "isotope": "105Pd", "quadrupole_coupling_size_MHz": 71.6, "highest_NQR_line_MHz": 21.5}, "Pd4": {"Vzz_1e21_V_per_m2": -3.92, "asymmetry": 0.23, "isotope": "105Pd", "quadrupole_coupling_size_MHz": 62.6, "highest_NQR_line_MHz": 18.6}, "Ga": {"Vzz_1e21_V_per_m2": -0.06, "asymmetry": 0.0, "Vzz_axis": "along c", "isotope": "69Ga", "quadrupole_coupling_size_MHz": 0.253, "highest_NQR_line_MHz": 0.126}}}, "ground_state": {"method": "r²SCAN", "program": "our DFT code", "energy_above_hull_meV_per_atom": 44, "magnetic_order": "antiferromagnetic", "kind_of_order_is_decided_in_this_method": false}, "notes_on_the_results": {"notes": ["At Ga, a coarser mesh of k-points changes the gradient by 30%.", "By Löwdin's projections, Ga's p orbital along the axis of Vzz holds 0.71 electrons, and the two across it 0.69 each on average. These counts move charge from anions to cations, so they compare only between sites with like neighbours, and to about 0.03 electron. In our tests an imbalance of under 0.2 electron followed the gradient poorly.", "The gradient at Pd1, Pd2, Pd3 and Pd4 is what is left of large parts that cancel. In our repeats of gradients over 0.3 × 10²¹ V/m² that passed our other checks, our DFT code's and VASP's sizes differed by over a quarter at 3 of 36 sites of Pd and 12 of 55 of Pt.", "At Fe, Pd1, Pd2, Pd3 and Pd4, a coarser mesh of k-points may change the gradient by up to a quarter, or by 0.04 × 10²¹ V/m² where it is small.", "The remaining notes are on the crystal's structure and ground state.", "The magnetic order is undecided, since the lowest states are too close to rank with confidence."]}, "run_times": {"this_property": ["Our DFT code, r²SCAN single point with electric field gradients, 2 runs (24 atoms, spin-polarised): 55 s (324 k-points) and 75 s (512 k-points) on 16 vCPUs (AMD EPYC).", "Our DFT code, r²SCAN single point (24 atoms, 324 k-points, spin-polarised): 70 s on 16 vCPUs (AMD EPYC).", "Together these used 53 vCPU-minutes."]}}